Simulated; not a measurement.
{"formula": "Hf10AgSb5", "space_group": "I422", "property": "electric field gradients and quadrupole couplings", "method": {"name": "r²SCAN", "program": "dft", "known_error": "In our tests on 74 crystals, 83 quadrupole couplings of various elements lay typically 10% from the measured ones, and within 25% four times in five, though small ones can be far off."}, "notes": ["The gradients are for atoms at rest. Vzz is the tensor's principal value of largest size. A coupling is the size of eQVzz/h, for the isotope's tabulated quadrupole moment Q (Stone, IAEA, INDC(NDS)-0833, 2021). A site's number counts its element's sites in the structure's order.", "Spin–orbit coupling is left out, which can move the gradients at and beside Hf and Sb. In our tests it moved some heavy elements' by next to nothing, and Bi's in Bi₂Se₃ by over half."], "caution": "Some of these results are doubtful; see the notes after them.", "values": {"sites": {"Hf1": {"Vzz_1e21_V_per_m2": -3.83, "asymmetry": 0.14, "isotope": "177Hf", "quadrupole_coupling_size_MHz": 312, "highest_NQR_line_MHz": 66.8}, "Hf2": {"Vzz_1e21_V_per_m2": -12.8, "asymmetry": 0.27, "isotope": "177Hf", "quadrupole_coupling_size_MHz": 1045, "highest_NQR_line_MHz": 222}, "Ag": {"Vzz_1e21_V_per_m2": 7.91, "asymmetry": 0.0}, "Sb1": {"Vzz_1e21_V_per_m2": 6.28, "asymmetry": 0.0, "Vzz_axis": "along c (towards a neighbouring Ag)", "isotope": "121Sb", "quadrupole_coupling_size_MHz": 82.5, "highest_NQR_line_MHz": 24.8}, "Sb2": {"Vzz_1e21_V_per_m2": 14.0, "asymmetry": 0.55, "Vzz_axis": "along c", "isotope": "121Sb", "quadrupole_coupling_size_MHz": 184, "highest_NQR_line_MHz": 52.5}}}, "structure": {"cell": {"a": 11.017, "c": 5.591}, "sites": [["Hf", "4c", 0, 0.5, 0], ["Hf", "16k", 0.076, 0.2222, 0.249], ["Ag", "2a", 0, 0, 0], ["Sb", "2b", 0, 0, 0.5], ["Sb", "8j", 0.1647, 0.6647, 0.25]], "relaxed_in": "r²SCAN", "starting_structure": "a guess, made by putting other elements into another crystal's structure, and relaxing or resizing it with learned potentials"}, "ground_state": {"method": "r²SCAN", "program": "dft", "energy_above_hull_meV_per_atom": 0, "magnetic_order": "none"}, "notes_on_the_results": {"notes": ["By Löwdin's projections, Sb1's p orbital along the axis of Vzz holds 1.23 electrons, and the two across it 1.23 each on average; Sb2's p orbital along the axis of Vzz holds 1.16 electrons, and the two across it 1.24 each on average. These counts move charge from anions to cations, so they compare only between sites with like neighbours, and to about 0.03 electron. In our tests an imbalance of under 0.2 electron followed the gradient poorly.", "At Hf1, Hf2 and Ag, a coarser mesh of k-points may change the gradient by up to a quarter, or by 0.04 × 10²¹ V/m² where it is small."]}, "run_times": {"this_property": ["r²SCAN single point with electric field gradients, 2 runs (16 atoms): 57 s (320 k-points) and 97 s (648 k-points) on 16 vCPUs (Intel Xeon).", "r²SCAN single point (16 atoms, 320 k-points): 69 s on 16 vCPUs (Intel Xeon).", "Together these used 59 vCPU-minutes."]}}